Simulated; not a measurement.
{"formula": "Ce2MgNi2", "space_group": "P4/mbm", "property": "optical response and colour of a metal", "method": {"name": "r²SCAN", "program": "dft", "known_error": "In our tests on 21 metals, its reflectance near 633 nm missed the measured one by 4 percentage points in the median, but by 19 to 28 in copper, TiN and AuAl₂, and in an earlier test by 38 in VN."}, "notes": ["The spectrum is that of independent particles, without local fields or spin–orbit coupling. The free electrons' damping isn't calculated, but taken as 0.1 eV. The transitions between bands are smeared by 0.1 eV, and their lifetimes, which would smooth peaks and dips, are left out.", "A reflectance is a flat surface's at normal incidence, and the colour is that of its mirror reflection in daylight. They and ε are means over polarisations. The film is free-standing and has that mean ε, and the sunlight is AM1.5G. The sphere is far smaller than the wavelength, and a value for a range is a mean over photon energy. The dip is the lowest clear local minimum from 390 to 750 nm, and its place is only rough.", "These are the figures of the magnetic order that is given, and can change much with that order. The plasma energy and colour can be far off if the moments are false. Correlation, which makes the electrons of a narrow f band heavier, is left out, so the real plasma energies are probably lower. r²SCAN misplaces the f levels of Ce, so the transitions from or to them are unreliable.", "The lowest plasmon is taken as the first energy at which ε₁ rises through zero with an ε₂ under 2, or under 5 if that zero is sharp. The strongest peak of energy loss can lie far higher. Over 8 eV ε₁ often grazes zero, so the plasmon can be many eV wide, and another zero could have counted. Its energy hasn't been tested against measurement.", "The remaining notes are on the crystal's structure and ground state.", "r²SCAN leaves the 4f electron of trivalent Ce at the Fermi level, which can make an insulator a metal. A partly filled 4f shell has several states in r²SCAN, and a calculation can end in one that is up to 0.1 eV per atom above the lowest.", "r²SCAN can give a metal moments that are too large, or that the real one lacks, and can choose the wrong order."], "caution": "The crystal's structure or ground state is in some doubt; see the notes after the results.", "structure": {"cell": {"a": 7.573, "c": 3.549}, "sites": [["Ce", "4g", 0.1695, 0.6695, 0], ["Mg", "2b", 0, 0, 0.5], ["Ni", "4h", 0.3727, 0.8727, 0.5]], "relaxed_in": "r²SCAN", "starting_structure": "a calculated one from the Materials Project"}, "values": {"unscreened_plasma_energy_of_free_electrons_eV": 2.68, "polarisation_of_plasmon_and_onset": "none, as they are those of the mean ε", "lowest_plasmon_eV": 12.77, "interband_onset_eV": null, "reflectance_percent": {"450 nm": 54, "550 nm": 54, "633 nm": 56, "650 nm": 56}, "permittivity_at_633_nm": {"ε1": -0.55, "ε2": 21}, "dip_in_reflectance": {"wavelength_nm": 480, "reflectance_percent": 53}, "interband_ε2": {"0.5 eV": 93, "0.75 eV": 53, "1 eV": 39, "1.25 eV": 31, "1.5 eV": 25, "2 eV": 21, "3 eV": 16, "5 eV": 5.9}, "plasmonic_quality_−ε1/ε2_at_633_nm": 0.03, "colour_CIELAB": {"L*": 79, "a*": 1, "b*": 0, "C*": 1}, "sunlight_absorbed_by_an_opaque_piece_percent": 40, "daylight_through_a_10_nm_film_percent": 23, "width_of_hyperbolic_range_eV": 0.0, "absorption_of_a_small_sphere_in_water_um2_per_um3": {"400 to 700 nm": 14, "700 to 1350 nm": 5.2}, "mean_interband_ε2_from_800_to_2500_nm": 44}, "ground_state": {"method": "r²SCAN", "program": "dft", "energy_above_hull_meV_per_atom": 64, "magnetic_order": "ferromagnetic", "kind_of_order_is_decided_in_this_method": false}, "notes_on_the_results": {"notes": ["The mean ε₁ first rises through zero at 1.79 eV, but with an ε₂ of 21 that is too damped to count as a plasmon. The lowest zero that is sharp, or has little loss, is the plasmon at 12.77 eV.", "The mean ε₂ of the transitions between bands is already over 1 at 0.3 eV, the lowest energy that is looked at, so no onset is given. A clear window, in which it stays under 1 just above the plasmon, is looked for only where the plasmon lies under 5 eV.", "At 633 nm, by axis, ε is −3.1 + 19i across c and 4.6 + 25i along c. Depending on the polarisation, it reflects 56% across c and 54% along c, a contrast of 2 points.", "The absorption of a small sphere of it in water has no strong, clear peak between 0.5 and 5 eV, but rises to 86 μm² per μm³ by 5 eV. The sphere's plasmon needs ε₁ near −3.5 and a small ε₂.", "From 1.20 eV to 2.42 eV, ε₁ is negative for one polarisation and positive for another, and that is the widest of several such stretches. But to count as hyperbolic it has to be larger in size than ε₂ in both, and no such range is 0.05 eV wide. Within that stretch it comes nearest at 1.68 eV, where ε is −5.6 + 21i across c and 5.9 + 22i along c.", "The remaining notes are on the crystal's structure and ground state.", "One structure of this formula that might lie lower, Ce₂MgNi₂ (from the Materials Project, space group P2_1/c, with 40 atoms in its primitive cell), went uncalculated, so the energy above the hull may be too low.", "The magnetic order is undecided, since the lowest states are too close to rank with confidence."]}, "run_times": {"this_property": ["r²SCAN single point with independent-particle optics (10 atoms, 448 k-points, 127 empty bands, spin-polarised): 72 min on 16 vCPUs (AMD EPYC)."]}}